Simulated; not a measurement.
{"formula": "HgRh(SO4)2", "space_group": "P-1", "property": "relaxed structure and formation energy", "method": {"name": "r²SCAN", "program": "dft", "known_error": "On oxides and halides in our tests, it missed measured formation enthalpies by 0.07 eV per atom and volumes by 1% on average. Its competing phases and elements may have used any of our builds. Put on one zero, their energies agreed within 0.13 meV per atom in nine of ten, but about one magnetic run in fifty ended in another state."}, "notes": ["The values with spin–orbit coupling rest on a further run, with no atom moved and the spins started along c. All the others leave it out.", "The hull is built from a list of measured and predicted phases of these elements, in the same method. Most of those were relaxed by a learned potential and then loosely by DFT, which in a few left the potential's cell as it was.", "In our tests the cohesive energies of 22 transition metals missed by 0.4 eV per atom on average, and a compound carries its elements' errors in proportion.", "A label such as O1 counts that element's sites, in the structure's order.", "Our list of phases has no other structure of this formula, so none was compared.", "Its gap is called direct or indirect in the zone of the magnetic cell, which is twice as large as the crystal's primitive cell and folds its bands.", "r²SCAN can choose the wrong magnetic order, or give one to a crystal that really has none."], "structure": {"cell": {"a": 4.756, "b": 4.807, "c": 7.899, "alpha": 84.79, "beta": 85.87, "gamma": 64.7}, "sites": [["Hg", "1a", 0, 0, 0], ["Rh", "1b", 0, 0, 0.5], ["S", "2i", 0.3701, 0.3764, 0.3036], ["O", "2i", 0.2421, 0.2577, 0.4541], ["O", "2i", 0.2633, 0.3556, 0.1406], ["O", "2i", 0.278, 0.7972, 0.7013], ["O", "2i", 0.2997, 0.706, 0.3312]], "relaxed_in": "r²SCAN", "before_relaxation": {"source": "a calculated one from the Alexandria database", "space_group": "C2/m", "cell": {"a": 8.216, "b": 5.224, "c": 7.947, "beta": 95.63}, "sites": [["Hg", "2a", 0, 0, 0], ["Rh", "2c", 0, 0, 0.5], ["S", "4i", 0.3715, 0, 0.6977], ["O", "4i", 0.251, 0, 0.5451], ["O", "4i", 0.3073, 0, 0.8613], ["O", "8j", 0.0176, 0.2659, 0.3114]]}}, "values": {"formation_energy_eV_per_atom": -1.078, "energy_above_hull_meV_per_atom": 77, "cohesive_energy_eV_per_atom": 3.96, "band_gap_eV": 0.65, "gap_is_direct": false, "least_direct_gap_eV": 0.76, "density_g_per_cm3": 5.07, "volume_Å3_per_atom": 13.54, "magnetic_order": "antiferromagnetic", "kind_of_order_is_decided_in_this_method": true, "net_moment_μB_per_formula_unit": 0.0, "formation_energy_with_spin_orbit_eV_per_atom": -1.072, "band_gap_with_spin_orbit_eV": 0.65, "dimensions_of_bonding": 3, "is_polar": false, "nearest_neighbours_Å": {"S–O": 1.44, "Rh–O": 2.02, "Hg–O": 2.67}, "neighbours": {"Hg": "8 O at 2.67 to 3.00 Å [2 more O at 3.33 Å]", "Rh": "6 O (2 at 2.02 and 4 at 2.04 Å) [RhO₆ octahedron, angles 86 to 94°]", "S": "4 O at 1.44 to 1.52 Å", "O1": "1 S at 1.48 Å and 1 Rh at 2.02 Å (S–O–Rh 137°)", "O2": "1 S at 1.44 Å and 2 Hg at 2.85 and 2.94 Å", "O3": "1 S at 1.52 Å, 1 Rh at 2.04 Å (S–O–Rh 127°) and 1 Hg at 2.67 Å", "O4": "1 S at 1.51 Å, 1 Rh at 2.04 Å (S–O–Rh 131°) and 1 Hg at 3.00 Å"}, "shortest_distances_of_other_pairs_Å": {"Hg–Rh": 3.95}, "lowest_mixture_of_other_formulas": [{"formula": "Rh2(SO4)3", "space_group": "R-3", "share_of_atoms": 0.708, "formation_energy_eV_per_atom": -1.198, "structure_is_from": "OQMD"}, {"formula": "Hg2SO4", "space_group": "P2/c", "share_of_atoms": 0.292, "formation_energy_eV_per_atom": -1.051, "structure_is_from": "the Materials Project"}], "energy_above_that_mixture_meV_per_atom": 77}, "notes_on_the_results": {"notes": ["DFT reaches this structure both by itself and after a learned potential has taken the relaxation's first steps. No distortion of lower symmetry was looked for, except any that an order of spins or orbitals brings, so the crystal may be unstable against one.", "The crystal's relaxation began in space group C2/m with 12 atoms in the primitive cell, and didn't keep that symmetry.", "Through its 8 O, Hg shares edges with 2 Hg, 2 Rh and 2 S, and corners with 4 S. Through its 6 O, Rh shares edges with 2 Hg, and corners with 6 S. Through its 4 O, S shares an edge with 1 Hg, and corners with 2 Hg and 3 Rh.", "The formation energy is relative to solid Hg, fcc Rh, orthorhombic S₈ and O₂ molecules.", "At its size, the gap in r²SCAN is typically 20 to 40% too narrow, by our tests, and can be under half the real one."]}, "run_times": {"relaxation_and_ground_state": ["The learned potential PET-MAD, first guess at the structure, which DFT may not use (12 atoms): 17 s on 4 vCPUs (AMD EPYC).", "r²SCAN single point, 8 runs (12 atoms): from 7 s (96 k-points, light settings) to 32 s (63 k-points, spin-polarised) on 4 vCPUs (Intel Xeon), summing to 2.1 min.", "r²SCAN single point, 8 runs (spin-polarised): from 7 s (24 atoms, 50 k-points, light settings) to 23 s (12 atoms, 256 k-points) on 16 vCPUs (Intel Xeon), summing to 1.7 min.", "r²SCAN relaxation, 6 runs (spin-polarised): from 10 s (12 atoms, 108 k-points, 2 steps) to 59 s (24 atoms, 128 k-points, 7 steps) on 16 vCPUs (Intel Xeon), summing to 3.7 min.", "r²SCAN single point with band energies, 4 runs (24 atoms, spin-polarised): from 24 s (40 k-points, bands at 14 k-points) to 61 s (128 k-points, bands at 242 k-points) on 16 vCPUs (Intel Xeon), summing to 2.8 min.", "r²SCAN+SOC single point with band energies (24 atoms, 40 k-points, bands at 14 k-points): 36 s on 16 vCPUs (Intel Xeon).", "Together these used 2.5 vCPU-hours."]}}